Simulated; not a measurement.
{"molecule": "OsO2Cl", "what": "How chlorodioxoosmium ionises, takes up an electron and breaks into ions, in the gas", "formula": "ClO2Os", "about": "Each species is calculated as one molecule in vacuum, in its lowest form found. Molecules are chosen to fill series, and some have never been made.", "series": ["The ions of MO2Cl, in the gas", "The ions of OsOₙCl, in the gas", "The ions of OsO2Clₙ, in the gas", "Ions by the loss of O from MO2Cl, in the gas", "Ions by the loss of O from OsO2Clₙ, in the gas", "Ions by the loss of Cl from MO2Cl, in the gas", "Ions by the loss of Cl from OsOₙCl, in the gas"], "method": {"program": "PySCF 2.15.1, with density fitting. Our own code converges most of its orbitals, by direct minimisation, moves the atoms, and does some of its sums in a faster order.", "structures": "Relaxed in ωB97X-D3(BJ) and def2-TZVP (def2-SVP on C and H past 12 atoms), with core potentials beyond Kr, and with diffuse s and p functions for an anion. Differences of its forces gave the harmonic vibrations. Hirshfeld's charges and spins rest on spherical, spin-restricted Hartree–Fock atoms in their ground configurations, with fractional fillings.", "search": "A neutral's shapes, conformers and spins were searched with the learned potential OrbMol-v2, and then with DFT. Each ion was relaxed in its likely spins, first in def2-SVP, from the neutral's structure, from forms that the potential proposed and, with up to 8 atoms, from stretched and bent ones. It's the lowest form that any start reached, even if its bonds changed. Other isomers weren't searched for, and may lie lower.", "energies": "Differences of single points on those structures, with all electrons and scalar relativity (X2C), in x2c-TZVPPall with diffuse s, p and d functions (on H, x2c-TZVPall with a diffuse s). Each electronic state is the lowest found in ωB97X-D3(BJ), and the other methods start from it. Open shells are unrestricted, and so is a singlet where that was found to lower it. The main method is ωB97M-V, whose VV10 term is added after convergence, and B2GP-PLYP is a double hybrid. Each species has the spin that is lowest in ωB97M-V, unless all three other functionals put another lower. PBE0, and r²SCAN more so, tend to spread a hole or an extra electron too widely, which makes such ions too stable. An anion counts only if it holds its electron, in ωB97M-V and at its own structure, since the energy of one that doesn't depends on the basis.", "CCSD(T)": "On BHandHLYP's determinant of the same state, in x2c-QZVPPall with diffuse s to f functions (on H, x2c-TZVPPall with diffuse s and p). The empty orbitals are cut to the natural ones with fillings over about 10⁻⁴, and MP2 adds the rest. The valence is correlated, with the outer core of groups 1 to 12 and the filled d shell of groups 13 and 14. It isn't extrapolated to a complete basis.", "shared_terms": "Every method's value includes the same spin–orbit shift, from two-component X2C with Boettger's screening, in a split-valence basis, with 30% exact and 70% non-collinear Slater exchange, whose spin part is scaled where a transition metal's spin would otherwise change. In tests that scaling itself lowered a state by up to 0.14 eV (2% of an ionisation energy), and which states had it isn't recorded. The shift can also miss much of a degenerate level's lowering, which matters most in small radicals of heavy metals. Adiabatic values and thresholds are for 0 K, with the same unscaled zero-point energies. Vertical ones have none. An affinity is positive where the anion lies below the neutral.", "neutrals_whose_search_was_refined_in_PBE0-D3(BJ)_in_dft": ["OsO2"]}, "checks_against_measurements": ["On 24 measured vertical ionisation energies of transition metals' compounds (d⁰ and d¹⁰ halides and oxides, metallocenes and two carbonyls), ωB97M-V is off by a mean of 0.22 eV (2.3%), which passes the limit of 5% that was set beforehand, as do its trends. It had no case like this one, so this counts as unchecked.", "On 23 measured adiabatic ionisation energies of transition metals' compounds (small oxides, carbonyls, Cp compounds and three monofluorides), ωB97M-V is off by a mean of 0.22 eV (2.9%), which passes the limit of 5% that was set beforehand, as do its trends. It had no case like this one, so this counts as unchecked.", "On 36 measured adiabatic electron affinities of transition metals' compounds (mostly oxides and carbonyls, with only two halides), ωB97M-V is off by a mean of 0.20 eV (9.8%), which passes the limit of 12% that was set beforehand, as do its trends. It had no case like this one, so this counts as unchecked.", "On 14 measured vertical detachment energies (two thirds of them of metal halides' closed-shell anions), ωB97M-V is off by a mean of 0.13 eV (2.7%), but that is too few to judge. It gave no value for 1 more. Its mean signed error is -2.0%, and its largest is 0.22 eV. Its differences between related molecules are 17% off, and 5 of the 5 that are clearly not zero have the right sign. The other methods' mean errors are PBE0-D3(BJ) 11.1% on 14, r²SCAN-D4 15.0% on 14, B2GP-PLYP-D3(BJ) 5.4% on 14, CCSD(T) 1.2% on 14.", "On 16 measured thresholds of dissociative ionisation (of halomethanes, three hydrides and three carbonyls), ωB97M-V is off by a mean of 0.25 eV (2.1%), which passes the limit of 3% that was set beforehand, as do its trends. It had no case like this one, so this counts as unchecked.", "Vertical affinities and the other thresholds have no check of their own."], "check_of_the_search": "120 of these molecules, of up to 25 atoms, were drawn at random and calculated again from other starts, with twice the search. Of 63 main-group ones, 59 kept their ionisation energies and adiabatic affinity within 0.05 eV (about 0.5% of an ionisation energy), and in 1 a value changed by over 0.2 eV or only one search found the ion. Of 57 with a transition metal, 54 kept their ionisation energies and adiabatic affinity within 0.05 eV (about 0.5% of an ionisation energy), and in none a value changed by over 0.2 eV or only one search found the ion.", "check_in_a_second_code": "Psi4 1.11 repeated ωB97M-V's single points for 56 small molecules drawn at random, from its own first guess and with no search for the electronic state. Of 99 adiabatic ionisation energies and affinities, 88 agree within 0.02 eV (about 0.2% of an ionisation energy, or 1% of an affinity), and 9 differ by over 0.1 eV. In 8 of those Psi4's total energies are the higher, as they would be if it stopped in a higher state. The median difference is 0.3 meV. ", "doubts": ["Some of these results are doubtful; see the notes after them."], "ionisation": {"vertical_ionisation_energy": {"eV": {"ωB97M-V": 10.21, "PBE0-D3(BJ)": 10.11, "r²SCAN-D4": 9.88, "B2GP-PLYP-D3(BJ)": 9.74, "CCSD(T)": 9.88}, "agreement": "They agree on its sign, and span 0.47 eV (5% of ωB97M-V's).", "of_which_eV": {"spin–orbit": -0.12}}, "adiabatic_ionisation_energy": {"eV": {"ωB97M-V": 10.0, "PBE0-D3(BJ)": 9.92, "r²SCAN-D4": 9.78, "B2GP-PLYP-D3(BJ)": 9.65, "CCSD(T)": 9.78}, "agreement": "They agree on its sign, and span 0.35 eV (3% of ωB97M-V's).", "of_which_eV": {"zero-point": 0.01, "spin–orbit": -0.07}}, "the_ion's_relaxation_from_the_neutral's_structure_in_ωB97M-V_eV": -0.27, "the_orbital_that_is_emptied_in_ωB97M-V": {"percent_on": {"Os 5d": 56, "O 2p": 24, "Cl 3p": 19}, "rms_radius_Å": 1.6, "without_that_electron_it_is_a": "singlet"}}, "attachment": {"vertical_electron_affinity": {"eV": {"ωB97M-V": 2.68, "PBE0-D3(BJ)": 2.54, "r²SCAN-D4": 2.31, "B2GP-PLYP-D3(BJ)": 2.43, "CCSD(T)": 2.57}, "agreement": "They agree on its sign, and span 0.37 eV (14% of ωB97M-V's).", "of_which_eV": {"spin–orbit": -0.04}}, "adiabatic_electron_affinity": {"eV": {"ωB97M-V": 2.88, "PBE0-D3(BJ)": 2.7, "r²SCAN-D4": 2.5, "B2GP-PLYP-D3(BJ)": 2.66, "CCSD(T)": 2.82}, "agreement": "They agree on its sign, and span 0.38 eV (13% of ωB97M-V's).", "of_which_eV": {"zero-point": 0.01, "spin–orbit": -0.05}}, "anion's_vertical_detachment_energy": {"eV": {"ωB97M-V": 3.1, "PBE0-D3(BJ)": 2.94, "r²SCAN-D4": 2.69, "B2GP-PLYP-D3(BJ)": 2.79, "CCSD(T)": 2.95}, "agreement": "They agree on its sign, and span 0.41 eV (13% of ωB97M-V's).", "of_which_eV": {"spin–orbit": -0.08}}, "the_ion's_relaxation_from_the_neutral's_structure_in_ωB97M-V_eV": -0.2, "the_extra_electron's_orbital_in_the_relaxed_anion_in_ωB97M-V": {"percent_on": {"Os 5d": 72, "O 2p": 14, "Cl 3p": 12}, "rms_radius_Å": 1.5, "without_that_electron_it_is_a": "doublet"}}, "breaking": {"a_threshold_is": "The least energy that an electron has to bring, for two parts at rest in their lowest forms. An ion can appear later than that, since no barrier or rate of breaking is calculated, and attachment happens only at the molecule's resonances, which aren't calculated either. A negative threshold means that the step gives out energy. To break a bond into neutrals or an ion pair, an electron usually has to excite the molecule first, which can take several eV more than the energy given. Only the breaks that are listed were calculated, and another, such as one within a ligand or the loss of H2 or HX, may need less.", "breaks": [{"parts": [{"species": "OsOCl", "name": "chlorooxoosmium", "spins": {"OsOCl": "doublet", "OsOCl⁺": "triplet", "OsOCl⁻": "singlet"}, "in_ωB97M-V_eV": {"adiabatic ionisation energy": 9.41, "adiabatic electron affinity": 2.28}}, {"species": "O", "name": "oxygen atom", "spins": {"O": "triplet", "O⁺": "quartet", "O⁻": "doublet"}, "in_ωB97M-V_eV": {"adiabatic ionisation energy": 13.79, "adiabatic electron affinity": 1.47}}], "thresholds": [{"bond dissociation energy at 0 K": "OsO2Cl → OsOCl + O", "eV": {"ωB97M-V": 5.74, "PBE0-D3(BJ)": 5.9, "r²SCAN-D4": 6.37, "B2GP-PLYP-D3(BJ)": 6.17, "CCSD(T)": 5.95}, "agreement": "They agree on its sign, and span 0.63 eV (11% of ωB97M-V's).", "of_which_eV": {"zero-point": -0.1, "spin–orbit": -0.31}}, {"dissociative ionisation": "e⁻ + OsO2Cl → OsOCl⁺ + O + 2 e⁻", "eV": {"ωB97M-V": 15.15, "PBE0-D3(BJ)": 15.18, "r²SCAN-D4": 15.52, "B2GP-PLYP-D3(BJ)": 15.55, "CCSD(T)": 15.33}, "agreement": "They agree on its sign, and span 0.40 eV (3% of ωB97M-V's).", "of_which_eV": {"zero-point": -0.09, "spin–orbit": -0.22}, "dissociation_energy_of_OsO2Cl⁺_into_these_in_ωB97M-V_eV": 5.16}, {"dissociative ionisation": "e⁻ + OsO2Cl → OsOCl + O⁺ + 2 e⁻", "eV": {"ωB97M-V": 19.53, "PBE0-D3(BJ)": 19.72, "r²SCAN-D4": 20.06, "B2GP-PLYP-D3(BJ)": 19.81, "CCSD(T)": 19.45}, "agreement": "They agree on its sign, and span 0.61 eV (3% of ωB97M-V's).", "of_which_eV": {"zero-point": -0.1, "spin–orbit": -0.31}, "dissociation_energy_of_OsO2Cl⁺_into_these_in_ωB97M-V_eV": 9.53}, {"dissociative attachment": "e⁻ + OsO2Cl → OsOCl⁻ + O", "eV": {"ωB97M-V": 3.46, "PBE0-D3(BJ)": 3.7, "r²SCAN-D4": 4.13, "B2GP-PLYP-D3(BJ)": 3.97, "CCSD(T)": 3.53}, "agreement": "They agree on its sign, and span 0.67 eV (19% of ωB97M-V's).", "of_which_eV": {"zero-point": -0.11, "spin–orbit": -0.08}, "dissociation_energy_of_OsO2Cl⁻_into_these_in_ωB97M-V_eV": 6.34}, {"dissociative attachment": "e⁻ + OsO2Cl → OsOCl + O⁻", "eV": {"ωB97M-V": 4.27, "PBE0-D3(BJ)": 4.53, "r²SCAN-D4": 4.88, "B2GP-PLYP-D3(BJ)": 4.79, "CCSD(T)": 4.55}, "agreement": "They agree on its sign, and span 0.61 eV (14% of ωB97M-V's).", "of_which_eV": {"zero-point": -0.1, "spin–orbit": -0.31}, "dissociation_energy_of_OsO2Cl⁻_into_these_in_ωB97M-V_eV": 7.15}, {"ion pair": "e⁻ + OsO2Cl → OsOCl⁺ + O⁻ + e⁻", "eV": {"ωB97M-V": 13.68, "PBE0-D3(BJ)": 13.81, "r²SCAN-D4": 14.03, "B2GP-PLYP-D3(BJ)": 14.18, "CCSD(T)": 13.94}, "agreement": "They agree on its sign, and span 0.50 eV (4% of ωB97M-V's).", "of_which_eV": {"zero-point": -0.09, "spin–orbit": -0.22}}]}, {"parts": [{"species": "OsO2", "name": "osmium dioxide", "spins": {"OsO2": "triplet", "OsO2⁺": "doublet", "OsO2⁻": "doublet"}, "in_ωB97M-V_eV": {"adiabatic ionisation energy": 9.99, "adiabatic electron affinity": 2.98}}, {"species": "Cl", "name": "chlorine atom", "spins": {"Cl": "doublet", "Cl⁺": "triplet", "Cl⁻": "singlet"}, "in_ωB97M-V_eV": {"adiabatic ionisation energy": 12.99, "adiabatic electron affinity": 3.59}}], "thresholds": [{"bond dissociation energy at 0 K": "OsO2Cl → OsO2 + Cl", "eV": {"ωB97M-V": 4.09, "PBE0-D3(BJ)": 4.13, "r²SCAN-D4": 4.24, "B2GP-PLYP-D3(BJ)": 4.19, "CCSD(T)": 4.05}, "agreement": "They agree on its sign, and span 0.19 eV (5% of ωB97M-V's).", "of_which_eV": {"zero-point": -0.05, "spin–orbit": -0.12}}, {"dissociative ionisation": "e⁻ + OsO2Cl → OsO2⁺ + Cl + 2 e⁻", "eV": {"ωB97M-V": 14.08, "PBE0-D3(BJ)": 14.09, "r²SCAN-D4": 14.09, "B2GP-PLYP-D3(BJ)": 13.97, "CCSD(T)": 13.9}, "agreement": "They agree on its sign, and span 0.19 eV (1% of ωB97M-V's).", "of_which_eV": {"zero-point": -0.05, "spin–orbit": -0.29}, "dissociation_energy_of_OsO2Cl⁺_into_these_in_ωB97M-V_eV": 4.09}, {"dissociative ionisation": "e⁻ + OsO2Cl → OsO2 + Cl⁺ + 2 e⁻", "eV": {"ωB97M-V": 17.07, "PBE0-D3(BJ)": 17.11, "r²SCAN-D4": 17.27, "B2GP-PLYP-D3(BJ)": 17.08, "CCSD(T)": 16.95}, "agreement": "They agree on its sign, and span 0.32 eV (2% of ωB97M-V's).", "of_which_eV": {"zero-point": -0.05, "spin–orbit": -0.09}, "dissociation_energy_of_OsO2Cl⁺_into_these_in_ωB97M-V_eV": 7.08}, {"dissociative attachment": "e⁻ + OsO2Cl → OsO2⁻ + Cl", "eV": {"ωB97M-V": 1.11, "PBE0-D3(BJ)": 1.34, "r²SCAN-D4": 1.56, "B2GP-PLYP-D3(BJ)": 1.37, "CCSD(T)": 1.14}, "agreement": "They agree on its sign, and span 0.45 eV (41% of ωB97M-V's).", "of_which_eV": {"zero-point": -0.07, "spin–orbit": -0.25}, "dissociation_energy_of_OsO2Cl⁻_into_these_in_ωB97M-V_eV": 3.99}, {"dissociative attachment": "e⁻ + OsO2Cl → OsO2 + Cl⁻", "eV": {"ωB97M-V": 0.5, "PBE0-D3(BJ)": 0.62, "r²SCAN-D4": 0.67, "B2GP-PLYP-D3(BJ)": 0.69, "CCSD(T)": 0.53}, "agreement": "They agree on its sign, and span 0.19 eV (38% of ωB97M-V's).", "of_which_eV": {"zero-point": -0.05, "spin–orbit": -0.08}, "dissociation_energy_of_OsO2Cl⁻_into_these_in_ωB97M-V_eV": 3.38}, {"ion pair": "e⁻ + OsO2Cl → OsO2⁺ + Cl⁻ + e⁻", "eV": {"ωB97M-V": 10.5, "PBE0-D3(BJ)": 10.57, "r²SCAN-D4": 10.52, "B2GP-PLYP-D3(BJ)": 10.46, "CCSD(T)": 10.38}, "agreement": "They agree on its sign, and span 0.19 eV (2% of ωB97M-V's).", "of_which_eV": {"zero-point": -0.05, "spin–orbit": -0.25}}]}], "notes": ["In ωB97M-V the lowest dissociative ionisation here is e⁻ + OsO2Cl → OsO2⁺ + Cl + 2 e⁻, at 14.08 eV. It's the lowest in the other methods too.", "In ωB97M-V the lowest dissociative attachment here is e⁻ + OsO2Cl → OsO2 + Cl⁻, at 0.50 eV. It's the lowest in the other methods too."]}, "structures": [{"species": "OsO2Cl", "spin": "doublet", "⟨S²⟩_in_ωB97M-V": 0.75, "spins_relaxed": ["doublet", "quartet"], "starts_relaxed": {"by the learned potential": 22, "by DFT": 10}, "in_ωB97X-D3(BJ)": {"parts": [{"part": "Os", "count": 1, "Hirshfeld_charge_e": 0.55, "Hirshfeld_spin": 0.67}, {"part": "O", "count": 2, "distances_Å": {"Os–O": 1.67}, "Hirshfeld_charge_e": -0.23, "Hirshfeld_spin": 0.09}, {"part": "Cl", "count": 1, "distances_Å": {"Os–Cl": 2.199}, "Hirshfeld_charge_e": -0.09, "Hirshfeld_spin": 0.15}], "angles_degrees": {"Cl–Os–O": [117], "O–Os–O": [125]}, "zero_point_energy_eV": 0.199, "harmonic_wavenumbers_cm⁻¹": "165 171 299 450 1012 1108", "atoms_Å": "Os 0.000 0.000 0.000; O 0.738 -1.045 -1.074; O -0.076 1.661 -0.164; Cl -0.958 -0.884 1.771"}}, {"species": "OsO2Cl⁺", "spin": "singlet", "spins_relaxed": ["singlet", "triplet"], "electronic_energies_of_other_low_spins_over_this_one_eV": {"triplet": {"ωB97M-V": 0.54, "PBE0-D3(BJ)": 0.41, "r²SCAN-D4": 0.42, "B2GP-PLYP-D3(BJ)": 0.62}}, "starts_relaxed": {"by the learned potential": 24, "by DFT": 15}, "in_ωB97X-D3(BJ)": {"parts": [{"part": "Os", "count": 1, "Hirshfeld_charge_e": 0.88}, {"part": "O", "count": 2, "distances_Å": {"Os–O": 1.647}, "Hirshfeld_charge_e": -0.05}, {"part": "Cl", "count": 1, "distances_Å": {"Os–Cl": 2.122}, "Hirshfeld_charge_e": 0.21}], "angles_degrees": {"Cl–Os–O": [122], "O–Os–O": [115]}, "zero_point_energy_eV": 0.208, "harmonic_wavenumbers_cm⁻¹": "92 179 333 523 1074 1155", "atoms_Å": "Os 0.000 0.000 0.000; O 0.890 -0.814 -1.122; O -0.130 1.624 -0.242; Cl -0.922 -0.977 1.643"}}, {"species": "OsO2Cl⁻", "spin": "singlet", "spins_relaxed": ["singlet", "triplet"], "starts_relaxed": {"by the learned potential": 44, "by DFT": 16}, "in_ωB97X-D3(BJ)": {"parts": [{"part": "Os", "count": 1, "Hirshfeld_charge_e": 0.15}, {"part": "O", "count": 2, "distances_Å": {"Os–O": 1.699}, "Hirshfeld_charge_e": -0.4}, {"part": "Cl", "count": 1, "distances_Å": {"Os–Cl": 2.296}, "Hirshfeld_charge_e": -0.34}], "angles_degrees": {"Cl–Os–O": [113], "O–Os–O": [135]}, "zero_point_energy_eV": 0.187, "harmonic_wavenumbers_cm⁻¹": "159 217 269 376 945 1045", "atoms_Å": "Os 0.000 0.000 0.000; O 0.731 -1.136 -1.031; O -0.170 1.691 -0.004; Cl -0.992 -0.978 1.825"}}], "notes_on_the_results": {"doubts": ["CCSD(T) is unsure, since its triples move it by 0.69 eV for e⁻ + OsO2Cl → OsOCl + O⁺ + 2 e⁻ (and over 0.6 eV for 2 more thresholds).", "The spin–orbit shift, which is only rough for a transition metal's ions, is 0.31 eV for e⁻ + OsO2Cl → OsOCl + O⁻ (and over 0.3 eV for 2 more thresholds).", "The methods disagree on the spin of OsOCl⁺: the singlet is lower in B2GP-PLYP-D3(BJ), by up to 0.04 eV. The relaxed OsOCl⁺ is taken as the triplet in every method.", "In ωB97M-V, OsOCl⁻ is a mixture of spins (⟨S²⟩ is 0.23, against 0.00 for a pure singlet), and no energy is corrected for that.", "In ωB97M-V, OsO2⁺ is a mixture of spins (⟨S²⟩ is 0.90, against 0.75 for a pure doublet), and no energy is corrected for that."]}, "run_times": ["search over shapes, conformers and spins, with the learned potential OrbMol-v2, 2 runs (3 to 4 atoms): 16 to 17 s each on 4 vCPUs (AMD EPYC).", "ωB97X-D3(BJ) relaxations of a neutral species, with its vibrations, and its single points in four functionals and with spin–orbit coupling, and its ions at that structure, its Hartree–Fock orbitals and its dipole in small fields, in PySCF, 5 runs (1 to 4 atoms): 20 to 1,044 s each on 4 vCPUs (AMD EPYC, Intel Xeon).", "CCSD(T) in a quadruple-zeta basis, in PySCF, 6 runs (4 atoms): 111 to 478 s each on 16 vCPUs (AMD EPYC).", "search over the ions' shapes, conformers and spins, with the learned potential OrbMol-v2, 3 runs (3 to 4 atoms): 15 to 36 s each on 4 vCPUs (AMD EPYC).", "ωB97X-D3(BJ) relaxations of a cation, with its vibrations, and its single points in four functionals and with spin–orbit coupling, in PySCF, 5 runs (1 to 4 atoms): 7 to 1,237 s each on 4 vCPUs (AMD EPYC).", "ωB97X-D3(BJ) relaxations of an anion, with its vibrations, and its single points in four functionals and with spin–orbit coupling, in PySCF, 5 runs (1 to 4 atoms): 10 to 1,421 s each on 4 vCPUs (AMD EPYC).", "CCSD(T) in a quadruple-zeta basis, in PySCF, 12 runs (3 atoms): 134 to 547 s each on 8 vCPUs (AMD EPYC).", "CCSD(T) in a quadruple-zeta basis, in PySCF, 6 runs (1 atoms): 5 to 10 s each on 4 vCPUs (AMD EPYC).", "a repeat of two charges' ωB97M-V single points, for the orbital between them, in PySCF (4 atoms): 52 s on 4 vCPUs (AMD EPYC)."]}